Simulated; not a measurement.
{"formula": "Ca4ScTa3N8", "space_group": "R-3m", "property": "optical response and colour of a metal", "method": {"name": "r²SCAN", "program": "dft", "known_error": "In our tests on 21 metals, its reflectance near 633 nm missed the measured one by 4 percentage points in the median, but by 19 to 28 in copper, TiN and AuAl₂, and in an earlier test by 38 in VN."}, "notes": ["The spectrum is that of independent particles, without local fields or spin–orbit coupling. The free electrons' damping isn't calculated, but taken as 0.1 eV. The transitions between bands are smeared by 0.1 eV, and their lifetimes, which would smooth peaks and dips, are left out.", "A reflectance is a flat surface's at normal incidence, and the colour is that of its mirror reflection in daylight. They and ε are means over polarisations. The film is free-standing and has that mean ε, and the sunlight is AM1.5G. The sphere is far smaller than the wavelength, and a value for a range is a mean over photon energy. The dip is the lowest clear local minimum from 390 to 750 nm, and its place is only rough.", "The lowest plasmon is taken as the first energy at which ε₁ rises through zero with an ε₂ under 2, or under 5 if that zero is sharp. The strongest peak of energy loss can lie far higher."], "structure": {"cell": {"a": 6.384, "c": 16.579}, "sites": [["Ca", "3a", 0, 0, 0], ["Ca", "9e", 0.5, 0, 0], ["Sc", "3b", 0, 0, 0.5], ["Ta", "9d", 0.5, 0, 0.5], ["N", "6c", 0, 0, 0.2375], ["N", "18h", 0.161, 0.839, 0.0967]], "relaxed_in": "r²SCAN", "starting_structure": "a calculated one from the Alexandria database"}, "values": {"unscreened_plasma_energy_of_free_electrons_eV": 4.22, "least_unscreened_plasma_energy_over_polarisations_eV": 3.82, "polarisation_of_plasmon_and_onset": "across c", "lowest_plasmon_eV": 1.63, "interband_onset_eV": null, "width_of_clear_window_above_plasmon_eV": 0.92, "reflectance_percent": {"450 nm": 28, "550 nm": 17, "633 nm": 10, "650 nm": 8}, "permittivity_at_633_nm": {"ε1": 3.5, "ε2": 0.65}, "dip_in_reflectance": {"wavelength_nm": 720, "reflectance_percent": 4}, "interband_ε2": {"0.5 eV": 2.3, "0.75 eV": 7.3, "1 eV": 2.2, "1.25 eV": 1.3, "1.5 eV": 0.65, "2 eV": 0.43, "3 eV": 6.4, "5 eV": 2.9}, "colour_CIELAB": {"L*": 47, "a*": -3, "b*": -20, "C*": 20}, "sunlight_absorbed_by_an_opaque_piece_percent": 59, "daylight_through_a_10_nm_film_percent": 86, "width_of_hyperbolic_range_eV": 0.0, "absorption_of_a_small_sphere_in_water_um2_per_um3": {"400 to 700 nm": 4.2, "700 to 1350 nm": 25}, "mean_interband_ε2_from_800_to_2500_nm": 2.8}, "ground_state": {"method": "r²SCAN", "program": "dft", "energy_above_hull_meV_per_atom": 19, "magnetic_order": "none"}, "notes_on_the_results": {"notes": ["The free electrons' plasma energy is 4.22 eV (4.4 across c and 3.8 along c). The plasmon is given for light polarised across c, where the crystal conducts best. With the transitions between bands, the lowest plasmon lies at 1.63 eV, where that polarisation's ε₁ rises through zero and ε₂, with the free electrons' part, is 1.0. By axis, the lowest plasmons are: 1.63 eV across c and 1.52 eV along c.", "Up to 8 eV, the mean ε₂ of the transitions between bands has local peaks of 7.3 at 0.8 eV and 8.6 at 3.4 eV. For light polarised across c, the ε₂ of the transitions between bands is already over 1 at 0.3 eV, the lowest energy that is looked at, so no onset is given. But it falls under 1 higher up. Counting only energies below 5 eV, it stays there longest from 1.36 eV, and that stretch ends at 2.55 eV. It stays under 1 from the plasmon up to 2.55 eV, which is a clear window of 0.92 eV.", "At 633 nm, depending on the polarisation, it reflects 9% across c and 11% along c, a contrast of 2 points.", "Between 0.5 and 5 eV, a small sphere of it in water absorbs with its most prominent peak at 1.39 eV, where its cross-section for each volume is 72 μm² per μm³ and ε is −3.5 + 1.6i for the polarisation that absorbs most. The sphere's plasmon needs ε₁ near −3.5 and a small ε₂.", "From 1.53 eV to 1.62 eV, ε₁ is negative for one polarisation and positive for another. But to count as hyperbolic it has to be larger in size than ε₂ in both, and no such range is 0.05 eV wide. Within that stretch it comes nearest at 1.57 eV, where ε is −0.74 + 1.1i across c and 0.53 + 0.75i along c.", "The remaining notes are on the crystal's structure and ground state.", "The ground state's Fermi level lies about 1.3 eV above a gap of about 0.5 eV, with 2 electrons between them for every 16 atoms."]}, "run_times": {"this_property": ["r²SCAN single point with independent-particle optics (16 atoms, 7×7×7 k-mesh, 170 bands, k·p interpolation between the k-points): 1.8 min on 4 vCPUs (AMD EPYC)."]}}